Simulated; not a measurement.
{"formula": "Nb4CAs2", "space_group": "Pbam", "property": "orbital make-up of the electronic states", "method": {"name": "r²SCAN, with Löwdin's projections of the states", "program": "our DFT code", "known_error": "In our tests on 61 crystals, our DFT code and VASP agreed within 0.05 eV on a centre and 1 point on a share nine times in ten, but another choice of orbitals often changes a share by 10 to 60% of itself, and typically moves a centre by 0.1 eV, or by 0.3 for an early metal's d and 0.7 for a metal's p."}, "notes": ["Our DFT code projects the states on free atoms' orbitals, made orthogonal by Löwdin's method, and our own script averages over energy, so counts and shares are approximate.", "A shell's centre is the mean energy of the middle 80% of its filled states, over all its element's atoms, and its marks are the means around their 10% and 90% points. Its count includes its share of the bonds, so a formally empty shell has one too.", "Energies are from the Fermi level, and states are counted down to −17 eV. A shell may have gaps between its marks, so its centre is a mean and needn't be a level. Weight in a distant band can pull a mark far out, and the centre too.", "Densities of states are of both spins, and are converged to about 5%, except beside narrow peaks and in dips. Those at the Fermi level are averaged over about 0.1 eV, so beside a steep edge they take in its tail.", "The rest of the states lies in shells that aren't named, such as most elements' outer s, or in no orbital, as between the atoms. Most metals' empty p shells aren't projected on, so their neighbours' counts and shares take in part of that weight."], "values": {"filled_shells": {"Nb 4d": {"electrons_per_atom": 4.2, "centre_eV": -3.03, "lower_mark_eV": null, "upper_mark_eV": -0.7}, "C 2p": {"electrons_per_atom": 3.1, "centre_eV": -4.65, "lower_mark_eV": -6.0, "upper_mark_eV": -3.3}, "As 4s": {"electrons_per_atom": 1.5, "centre_eV": -12.22, "lower_mark_eV": -13.0, "upper_mark_eV": -9.5}, "As 4p": {"electrons_per_atom": 3.5, "centre_eV": -4.42, "lower_mark_eV": -6.2, "upper_mark_eV": -2.4}}, "states_at_the_fermi_level_per_eV_per_atom": 0.42, "mean_states_per_eV_per_atom_in_ranges_from_the_fermi_level": {"−1.5 to 0 eV": 0.52, "−0.3 to 0 eV": 0.37, "0 to 0.3 eV": 0.52, "0 to 1.5 eV": 0.65}, "shares_at_the_fermi_level_percent": {"Nb 4d": 84, "As 4p": 7, "C 2p": 2, "As 4s": 1, "the rest": 5}, "states_at_the_fermi_level_per_eV_per_atom_of_its_element": {"Nb 4d": 0.62, "C 2p": 0.073, "As 4s": 0.017, "As 4p": 0.11}}, "structure": {"cell": {"a": 6.628, "b": 10.059, "c": 3.363}, "sites": [["Nb", "4g", 0.1234, 0.198, 0], ["Nb", "4h", 0.1945, 0.9322, 0.5], ["C", "2a", 0, 0, 0], ["As", "4h", 0.0778, 0.6521, 0.5]], "relaxed_in": "r²SCAN", "starting_structure": "a calculated one from the Alexandria database"}, "ground_state": {"method": "r²SCAN", "program": "our DFT code", "energy_above_hull_meV_per_atom": 59, "magnetic_order": "none"}, "notes_on_the_results": {"notes": ["Part of Nb 4d lies far down, among the s bands, which pull its lower mark down to −7.6 eV, so that isn't given as a value.", "Within 1.5 eV of the Fermi level the density of states, per eV and atom and averaged over about 0.1 eV, is highest (0.79) at −1.10 eV. It stays above half of that from −1.43 to −0.28 eV. Within 1.5 eV of the Fermi level it is lowest (0.36) at the lower end of that range."]}, "run_times": {"this_property": ["Our DFT code, r²SCAN single point with density of states (14 atoms, 264 k-points, 1,400-point k-mesh for the density of states): 75 s on 16 vCPUs (Intel Xeon)."]}}